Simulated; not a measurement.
{"formula": "Rb3Li2CuF9", "space_group": "P-3m1", "property": "magnetocrystalline anisotropy and orbital moments", "method": {"name": "r²SCAN with spin–orbit coupling, by second variation with a local stand-in for r²SCAN's exchange–correlation kernel in the spins' response", "program": "dft", "known_error": "On 20 ferromagnetic metals in our tests, given their measured structures and orders, it had the measured easy direction for 15 and the anisotropy constant within a factor of two for 10, but another order can reverse its sign."}, "notes": ["These values belong to the calculated collinear order, which may well not be the real one, and another order would have others.", "The finest k-mesh has 1,920 points, with 123 empty bands and a smearing of 0.1 eV.", "An element's sites are numbered as they come in the structure.", "The remaining notes are on the crystal's structure and ground state.", "Without a U, r²SCAN can turn an insulating oxide or halide with moments into a metal.", "r²SCAN can give a metal moments that are too large, or that the real one lacks, and can choose the wrong order."], "caution": "The crystal's structure or ground state is in some doubt; see the notes after the results.", "structure": {"cell": {"a": 5.834, "c": 7.239}, "sites": [["Rb", "1a", 0, 0, 0], ["Rb", "2d", "1/3", "2/3", 0.3271], ["Li", "2d", "1/3", "2/3", 0.8934], ["Cu", "1b", 0, 0, 0.5], ["F", "3e", 0.5, 0, 0], ["F", "6i", 0.1496, 0.8504, 0.647]], "relaxed_in": "r²SCAN", "starting_structure": "a calculated one from the Alexandria database"}, "values": {"anisotropy_constant_MJ_per_m3": null}, "ground_state": {"method": "r²SCAN", "program": "dft", "energy_above_hull_meV_per_atom": 27, "magnetic_order": "ferromagnetic"}, "notes_on_the_results": {"notes": ["None of the figures below is given as a value, since it is an oxide or a halide that comes out as a metal, which is often false and then spoils the anisotropy.", "Spin–orbit coupling is added to the collinear state by second variation. In r²SCAN the spin moments within atomic spheres are Cu 0.80, F1 −0.08, F2 0.07 μB. The net spin moment gives μ₀M = 0.05 T.", "The easy axis comes out as c. Spins at right angles to it, along a, cost 0.079 meV per magnetic atom more, so K = 0.060 MJ/m³, to within about 0.013 from the k-points and their smearing.", "Orbital moments within atomic spheres, in second variation, with the spins along c and then along a, and positive where parallel to the atom's spin: Cu 0.041 and 0.042; F1 0.007 and 0.004 μB.", "The remaining notes are on the crystal's structure and ground state.", "The Cu ions lie on a symmetry axis and, by a rough count from the net moment, may have their d level partly filled. Uniform strains that split it led to no clearly lower state, but no run started from a Jahn–Teller distortion that alternates from ion to ion. So r²SCAN could have missed a gap that needs such a distortion, or an order of the orbitals or charges.", "The ground state's Fermi level lies about 0.1 eV below a gap of about 1.2 eV, with 1 hole between them for every 15 atoms."]}, "run_times": {"this_property": ["r²SCAN single point with force-theorem magnetic anisotropy, 2 runs (15 atoms, 240 k-points, spin-polarised): 40 s and 2.9 min (1,920-point k-mesh for the non-self-consistent bands) on 16 vCPUs (Intel Xeon).", "pymatgen, Ewald sums of magnetic dipoles: 1 s on 4 vCPUs (AMD EPYC).", "Together these used 57 vCPU-minutes."]}}